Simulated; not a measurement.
{"formula": "Tl2AgScCl6", "space_group": "R-3", "property": "effective masses", "method": {"name": "r²SCAN+rVV10 without spin–orbit coupling or phonons, as the bare bands' conductivity masses, averaged over each edge's carriers at 300 K", "program": "The DFT code and BoltzTraP2 26.3.1"}, "notes": ["A carrier's mass is the harmonic mean over directions.", "The distance to the next band is the least at one k-point, among the states within 0.1 eV of the edge.", "Spin–orbit coupling on its heavy atoms can change the masses markedly.", "Coordinates of k are in the reciprocal axes of the conventional cell.", "The remaining notes are on the crystal's structure and ground state.", "r²SCAN+rVV10 puts Cu's and Ag's filled d levels too high, so such a compound's gap is typically 1 to 2 eV too narrow, and can close.", "With spin–orbit coupling a gap in r²SCAN+rVV10 is usually too narrow, so it needn't be nearer the real one than the gap without."], "caution": "Some of these results are doubtful; see the notes after them.", "values": {"electron_mass_mₑ": 3.1, "electron_masses_by_direction_mₑ": {"in the ab plane": 3.0, "along c": 3.3}, "electron_density_of_states_mass_mₑ": 2.9, "effective_density_of_conduction_states_at_300_K_per_cm3": 1.3e+20, "conduction_bottom_at": "zone-boundary point k = (0, 0, 1.5)", "distance_to_the_next_conduction_band_eV": 0.05, "hole_mass_mₑ": 1.9, "hole_masses_by_direction_mₑ": {"in the ab plane": 1.9, "along c": 2.0}, "hole_density_of_states_mass_mₑ": 9.5, "effective_density_of_valence_states_at_300_K_per_cm3": 7.3e+20, "valence_top_at": "zone-boundary point k = (0.5, 0, 0.5)", "distance_to_the_next_valence_band_eV": 0.0}, "structure": {"cell": {"a": 7.311, "c": 16.948}, "sites": [["Tl", "6c", 0, 0, 0.2483], ["Ag", "3a", 0, 0, 0], ["Sc", "3b", 0, 0, 0.5], ["Cl", "18f", 0.0204, 0.4452, 0.25]], "relaxed_in": "r²SCAN+rVV10", "starting_structure": "a calculated one from the Open Quantum Materials Database"}, "ground_state": {"method": "r²SCAN+rVV10", "program": "dft", "energy_above_hull_meV_per_atom": 5, "magnetic_order": "none"}, "notes_on_the_results": {"notes": ["The remaining notes are on the crystal's structure and ground state.", "The crystal lies 5 meV per atom above another structure of this formula, one from Alexandria in space group P2_1/c."], "on_the_method": {"known_error": "We have no test on bands as narrow as its electrons', whose masses depend strongly on the functional, and whose real carriers often hop as small polarons, while in our tests the holes' masses of nine semiconductors were 13% off HSE06's."}}, "run_times": {"this_property": ["r²SCAN+rVV10 single point with band energies (10 atoms, 50 k-points, bands at 40 k-points): 13 s on 4 vCPUs (Intel Xeon).", "r²SCAN+rVV10 single point with band energies, 5 runs (10 atoms, 50 k-points): from 9 s (bands at 65 k-points) to 40 s (bands at 287 k-points) on 16 vCPUs, summing to 1.9 min.", "BoltzTraP2, band interpolation and Boltzmann transport (10 atoms, 6 bands, 621 irreducible k-points): 23 s on 4 vCPUs (AMD EPYC).", "Together these used 32 vCPU-minutes."]}}